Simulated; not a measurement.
{"formula": "Mn2Ga4O9", "space_group": "C2/c", "property": "magnetic ground state among collinear orders", "method": {"name": "r²SCAN+U (U = 1.7 eV on Mn)", "program": "dft", "known_error": "On oxides and halides with a U in our tests, it told rightly whether a magnet has a net moment or is an antiferromagnet in 158 of 184, missed measured ordered moments by 0.3 μB on average, and gave an order to 10 of 11 that really have none. Its competing phases and elements may have used any of our builds. Put on one zero, their energies agreed within 0.13 meV per atom in nine of ten, but about one magnetic run in fifty ended in another state."}, "notes": ["The moments are spins alone, and a site's is that within a sphere whose radius is about 0.4 of its atom's shortest bond.", "A label such as O3 counts that element's sites, in the structure's order.", "In our tests on oxides, the gap in r²SCAN with a U missed measured ones by 0.5 eV on average, and was about as often too wide as too narrow."], "caution": "Some of these results are doubtful; see the notes after them.", "structure": {"cell": {"a": 8.853, "b": 4.926, "c": 13.604, "beta": 93.43}, "sites": [["Mn", "8f", 0.005, 0.0095, 0.1467], ["Ga", "8f", 0.1665, 0.4964, 0.5215], ["Ga", "8f", 0.1688, 0.4904, 0.8133], ["O", "4e", 0, 0.7082, 0.25], ["O", "8f", 0.0101, 0.3538, 0.4186], ["O", "8f", 0.1555, 0.1723, 0.2406], ["O", "8f", 0.1613, 0.188, 0.9177], ["O", "8f", 0.1948, 0.1528, 0.5835]], "relaxed_in": "r²SCAN+U (U = 1.7 eV on Mn)", "starting_structure": "a calculated one from the Alexandria database"}, "values": {"magnetic_order": "antiferromagnetic", "kind_of_order_is_decided_in_this_method": true, "net_moment_μB_per_formula_unit": 0.0, "site_moments_μB": {"Mn": [3.35, -3.35], "O3": [0.07, -0.07], "O5": [0.06, -0.06]}, "list_of_orders": [{"order": "the ground state's order (spins opposed in all of the Mn–Mn pairs at 2.82 Å, all at 3.99 Å, all at 4.93 Å and half at 5.07 Å)", "energy_meV_per_magnetic_atom": -5.8}, {"order": "spins opposed in all of the Mn–Mn pairs at 2.82 Å, none at 3.99 Å, none at 4.93 Å and all at 5.07 Å", "energy_meV_per_magnetic_atom": -4.8}, {"order": "spins opposed in all of the Mn–Mn pairs at 2.82 Å, none at 3.99 Å, none at 4.93 Å and none at 5.07 Å", "energy_meV_per_magnetic_atom": -4.0}, {"order": "spins opposed in all of the Mn–Mn pairs at 2.82 Å, all at 3.99 Å, none at 4.93 Å and none at 5.07 Å", "energy_meV_per_magnetic_atom": -3.6}, {"order": "parallel spins", "energy_meV_per_magnetic_atom": 0}]}, "ground_state": {"method": "r²SCAN+U", "program": "dft", "energy_above_hull_meV_per_atom": 52}, "notes_on_the_results": {"notes": ["By their coarse meshes of k-points, the list's energies can be several meV off.", "The crystal's relaxation began in space group P-1 with 30 atoms in the primitive cell, and ended within 0.03 Å of the higher symmetry of space group C2/c.", "Spins are opposed in all of the Mn–Mn pairs at 2.82 Å and in all at 3.99 Å.", "This is the lowest state found from 17 collinear starts. The list's distances and energies, per Mn, are from rougher runs with fewer k-points, on one structure close to the final one. With the two compared states relaxed and with the full k-points, this state lies 5.2 meV per Mn below parallel spins. The list leaves out further states, from −0.6 up.", "The electrons with a U may settle in several states, and this is the lowest that a search found in this cell."]}}